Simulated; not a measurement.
{"material": "amorphous SiO₂/largely crystalline HfO₂ with an oxide layer of 50% Ta and 50% Tl", "family": "dipole layers between amorphous silica and largely crystalline hafnia", "design": {"dopant": "Tl", "codopant": "Ta", "share": 50}, "added_cations_1e14_per_cm2": {"Ta": 3.63, "Tl": 3.63}, "method": "Learned potentials made this structure. NEP89 quenched the two films, and PET-MAD relaxed them, and then, with every mass set to 25 u, melted the middle of the stack at 5000 K, held it at 3200 K for 4.5 ps, cooled it to 1400 K in 9 ps and then to 100 K, and relaxed it. r²SCAN at 500 eV (PAW, Γ point, dipole correction) then relaxed it for up to 12 steps, towards 0.12 eV/Å. Atoms tagged 0 stayed where the potentials put them, and those tagged 2 moved as one body. The undoped stacks' and crystalline oxides' values were calculated beforehand in the DFT code, with the same PAW files. A threshold shift is the vacuum step of a blank, which is the same stack with a layer of HfO₂, less this stack's.", "check_against_measurements": "This method missed its check: for six elements, differences between mean shifts were 0.32 V off, where 0.25 was allowed and predicting no change gives 0.44. That supports a large change's direction, and not its size. The other quantities are unchecked. No measured shift was compared for Tl.", "limits": "There is no silicon channel, gate metal or fixed charge, and the layer was put at the interface by hand. The potentials have no explicit long-range electrostatics. PET-MAD's energies favour large dipoles more than r²SCAN's do, so it probably exaggerates differences between layers. The slab's free faces can set its gap. The melt's height is fixed by an assumed volume for each oxide, which the added thickness mostly repeats.", "note": "This is one small glass. Its step scatters from glass to glass by 0.6 to 1.2 V, depending on the layer, so only the mean of many is a prediction. A state's shares are as the DFT code divides it among the atoms, and another division would give other shares.", "zero_of_the_shifts": "The blank only adds HfO₂ to HfO₂, which should shift nothing, yet its vacuum step lies 0.26 ± 0.05 V from that of the stack with no layer, for an unknown cause. So the zero of these shifts is unsure by about that much, and those from the blank were mostly more negative than the measured ones.", "threshold_shift_of_all_cells_V": {"mean": -0.627, "standard_error": 0.073, "cells": 128, "mean_from_the_stack_with_no_layer": -0.362}, "r2SCAN": {"vacuum_step_hafnia_less_silica_eV": -0.699, "slab_gap_eV": 3.295, "highest_filled_state_shares": {"Si": 0.0, "O": 0.61, "Hf": 0.03, "Ta": 0.02, "Tl": 0.33}, "lowest_empty_state_shares": {"Si": 0.03, "O": 0.35, "Hf": 0.01, "Ta": 0.59, "Tl": 0.03}, "threshold_shift_V": -0.674, "largest_force_left_eV_per_angstrom": 0.568, "dopants": {"Ta": {"effective_coordination_number": 4.51, "oxygen_bond_angstrom": 1.916, "share_of_its_oxygens_on_Si": 0.44, "share_of_its_oxygens_on_Hf": 0.28}, "Tl": {"effective_coordination_number": 5.05, "oxygen_bond_angstrom": 2.78, "share_of_its_oxygens_on_Si": 0.31, "share_of_its_oxygens_on_Hf": 0.5}}, "Si_O_Si_bridges": 43, "oxygens_on_one_Si": 10, "O_O_bonds": 0}, "structure_from_the_learned_potentials": {"cell_angstrom": [10.5, 10.5, 29.0], "elements": "Si Si Si O Si O Si O O O O Si Si Si Si O O Si O Si Si O O Si O Si O O Si O O Si O Si O Si Si O Si Si Si O O O O O O O O Si O O O O Si O O O O O O O O O O O O O O O O O O Hf Hf O O O O O O O O O Hf O O O O O O O O Hf O O O Hf O Hf O O Hf O Hf Hf Hf O O O Hf O O Hf Hf O O Hf O O Hf Hf O O O Hf Hf O O Hf Hf O Hf O O O O Hf Hf O O Hf O O Ta Ta O Ta Ta O O Tl O O Tl O O O O O Tl O Tl O", "tags": "10111100011101110101110110100110100001000111000001010100100100000101011121111211211122212221211122121122112222222211222211212111121121211212122111111111111111111111", "positions_angstrom": [[3.525, 5.724, 10.946], [4.583, 10.281, 5.996], [7.912, 6.508, 11.49], [1.323, 9.767, 10.443], [0.665, 9.037, 15.238], [8.439, 3.711, 9.923], [7.96, 3.932, 8.382], [3.571, 0.845, 5.238], [2.392, 4.998, 7.5], [6.794, 3.369, 18.216], [5.705, 7.072, 9.444], [9.919, 6.558, 13.881], [2.43, 1.911, 5.755], [5.292, 7.749, 10.844], [4.893, 3.063, 10.322], [3.152, 0.738, 9.767], [4.439, 0.126, 7.599], [2.085, 5.206, 13.565], [9.932, 1.533, 7.254], [7.748, 3.485, 11.364], [10.19, 10.03, 10.454], [4.516, 4.616, 10.305], [4.771, 2.489, 8.777], [2.897, 10.058, 10.818], [6.322, 2.747, 11.027], [3.667, 1.329, 8.401], [3.019, 6.523, 9.653], [2.744, 3.464, 5.327], [8.448, 7.494, 6.553], [2.105, 8.698, 15.92], [4.456, 6.736, 11.797], [3.612, 7.319, 6.283], [2.338, 5.294, 11.944], [7.721, 10.218, 5.814], [0.664, 5.128, 5.634], [2.115, 6.365, 8.332], [6.062, 6.389, 8.022], [8.659, 2.57, 12.384], [2.249, 4.91, 5.875], [8.604, 1.15, 8.108], [9.87, 1.815, 5.651], [2.771, 6.367, 14.47], [9.704, 8.526, 10.242], [8.559, 6.37, 9.993], [9.361, 3.34, 5.313], [0.924, 1.578, 5.186], [7.606, 2.42, 7.923], [9.434, 7.773, 7.831], [8.337, 8.736, 5.512], [9.763, 7.226, 9.286], [4.711, 6.505, 7.161], [4.241, 9.045, 10.726], [7.852, 10.403, 7.427], [0.354, 10.481, 14.582], [9.651, 4.77, 6.057], [9.295, 4.494, 7.629], [0.638, 6.416, 9.056], [6.132, 10.405, 5.469], [3.072, 6.178, 5.227], [7.381, 5.002, 11.908], [4.128, 8.732, 5.697], [7.008, 7.414, 7.247], [8.808, 6.131, 5.722], [6.715, 4.896, 8.011], [2.352, 7.602, 7.293], [0.266, 7.906, 14.158], [8.712, 0.802, 5.071], [9.753, 10.485, 11.983], [2.51, 1.845, 7.382], [9.339, 0.588, 9.512], [9.081, 6.838, 12.546], [0.938, 2.099, 13.069], [8.546, 1.73, 23.856], [2.998, 6.907, 19.788], [8.204, 0.03, 19.821], [4.894, 8.27, 15.456], [1.839, 1.748, 20.03], [8.515, 3.481, 21.901], [8.854, 6.348, 15.117], [4.151, 1.54, 14.246], [0.861, 8.716, 23.929], [4.037, 7.481, 18.022], [9.59, 5.309, 20.268], [4.308, 5.241, 20.069], [4.67, 5.218, 22.385], [8.549, 8.723, 23.865], [8.513, 10.47, 21.909], [6.847, 10.368, 18.206], [5.79, 3.472, 22.089], [3.3, 1.723, 23.867], [8.518, 6.981, 21.9], [9.542, 3.545, 18.371], [0.545, 6.975, 22.1], [3.022, 3.447, 19.767], [1.508, 3.508, 18.228], [9.455, 6.854, 18.16], [3.301, 8.714, 23.856], [7.259, 6.972, 23.482], [9.643, 8.844, 19.961], [9.926, 5.227, 22.387], [4.159, 3.091, 18.125], [4.5, 5.552, 16.31], [7.254, 3.476, 23.482], [3.266, 6.952, 21.907], [8.154, 7.002, 19.817], [2.902, 10.495, 19.836], [9.926, 8.722, 22.398], [3.26, 10.475, 21.911], [3.261, 3.463, 21.902], [3.299, 5.21, 23.862], [9.926, 1.724, 22.394], [0.859, 1.725, 23.924], [0.856, 5.224, 23.919], [7.257, 10.474, 23.49], [5.538, 8.804, 18.636], [7.081, 5.355, 19.821], [0.538, 3.474, 22.103], [2.01, 10.47, 23.499], [6.11, 8.72, 23.913], [0.539, 10.472, 22.116], [8.098, 3.557, 19.784], [0.515, 8.584, 18.487], [6.105, 5.223, 23.911], [8.664, 1.416, 14.915], [8.546, 5.231, 23.852], [0.376, 5.16, 18.717], [5.601, 1.717, 18.546], [4.369, 1.699, 20.258], [7.083, 1.708, 20.029], [2.009, 6.966, 23.492], [8.395, 7.628, 16.513], [1.9, 8.658, 19.974], [4.669, 1.724, 22.391], [4.394, 8.667, 20.272], [6.107, 1.729, 23.914], [7.067, 8.729, 20.077], [6.912, 7.353, 17.871], [4.677, 8.718, 22.389], [0.315, 1.85, 18.653], [5.785, 10.473, 22.105], [9.643, 1.627, 20.254], [2.01, 3.47, 23.49], [5.791, 6.968, 22.091], [7.621, 9.341, 15.766], [2.933, 2.013, 12.992], [9.83, 1.258, 13.335], [0.457, 5.313, 13.768], [3.566, 7.248, 16.019], [7.826, 0.592, 16.407], [4.267, 10.464, 18.308], [1.808, 5.198, 20.11], [5.559, 9.846, 13.658], [3.809, 2.556, 11.454], [9.135, 0.731, 17.859], [5.673, 3.763, 14.768], [1.53, 6.817, 18.163], [2.727, 3.764, 13.945], [6.225, 1.492, 16.41], [10.133, 8.78, 16.547], [6.782, 7.731, 11.59], [2.765, 1.503, 16.35], [2.87, 0.16, 12.321], [5.512, 5.132, 18.13], [1.245, 10.482, 18.337]]}, "structure_after_r2SCAN": {"cell_angstrom": [10.5, 10.5, 29.0], "elements": "Si Si Si O Si O Si O O O O Si Si Si Si O O Si O Si Si O O Si O Si O O Si O O Si O Si O Si Si O Si Si Si O O O O O O O O Si O O O O Si O O O O O O O O O O O O O O O O O O Hf Hf O O O O O O O O O Hf O O O O O O O O Hf O O O Hf O Hf O O Hf O Hf Hf Hf O O O Hf O O Hf Hf O O Hf O O Hf Hf O O O Hf Hf O O Hf Hf O Hf O O O O Hf Hf O O Hf O O Ta Ta O Ta Ta O O Tl O O Tl O O O O O Tl O Tl O", "tags": "10111100011101110101110110100110100001000111000001010100100100000101011121111211211122212221211122121122112222222211222211212111121121211212122111111111111111111111", "positions_angstrom": [[3.492, 5.745, 10.888], [4.583, 10.281, 5.996], [7.88, 6.571, 11.458], [1.285, 9.822, 10.485], [0.739, 9.143, 15.142], [8.44, 3.743, 9.916], [7.96, 3.932, 8.382], [3.571, 0.845, 5.238], [2.392, 4.998, 7.5], [7.205, 2.899, 17.926], [5.703, 7.09, 9.434], [9.881, 6.709, 13.836], [2.43, 1.911, 5.755], [5.265, 7.765, 10.84], [4.871, 3.096, 10.308], [3.151, 0.717, 9.752], [4.439, 0.126, 7.599], [1.996, 5.352, 13.424], [9.932, 1.533, 7.254], [7.727, 3.542, 11.355], [10.151, 10.073, 10.506], [4.475, 4.644, 10.226], [4.771, 2.489, 8.777], [2.869, 10.078, 10.845], [6.304, 2.811, 10.993], [3.667, 1.329, 8.401], [3.047, 6.591, 9.604], [2.744, 3.464, 5.327], [8.448, 7.494, 6.553], [2.236, 8.822, 15.66], [4.454, 6.703, 11.761], [3.612, 7.319, 6.283], [2.231, 5.345, 11.787], [7.721, 10.218, 5.814], [0.664, 5.128, 5.634], [2.115, 6.365, 8.332], [6.062, 6.389, 8.022], [8.608, 2.643, 12.375], [2.249, 4.91, 5.875], [8.604, 1.15, 8.108], [9.87, 1.815, 5.651], [2.751, 6.565, 14.154], [9.702, 8.562, 10.238], [8.539, 6.413, 9.964], [9.361, 3.34, 5.313], [0.924, 1.578, 5.186], [7.606, 2.42, 7.923], [9.434, 7.773, 7.831], [8.337, 8.736, 5.512], [9.767, 7.258, 9.298], [4.711, 6.505, 7.161], [4.195, 9.04, 10.747], [7.852, 10.403, 7.427], [0.355, 10.586, 14.516], [9.651, 4.77, 6.057], [9.295, 4.494, 7.629], [0.638, 6.427, 9.057], [6.132, 10.405, 5.469], [3.072, 6.178, 5.227], [7.344, 5.069, 11.857], [4.128, 8.732, 5.697], [7.008, 7.414, 7.247], [8.808, 6.131, 5.722], [6.715, 4.896, 8.011], [2.352, 7.602, 7.293], [0.246, 8.057, 14.041], [8.712, 0.802, 5.071], [9.674, 10.556, 11.997], [2.51, 1.845, 7.382], [9.316, 0.605, 9.51], [9.048, 6.934, 12.485], [0.87, 2.216, 13.023], [8.517, 1.853, 23.808], [3.108, 6.996, 19.701], [8.198, 0.124, 19.792], [5.073, 7.565, 15.399], [1.856, 1.89, 20.013], [8.486, 3.604, 21.854], [8.837, 6.548, 15.078], [4.093, 1.753, 14.194], [0.832, 8.839, 23.882], [4.133, 7.574, 17.951], [9.657, 5.499, 20.222], [4.328, 5.359, 20.116], [4.641, 5.342, 22.338], [8.52, 8.846, 23.818], [8.484, 10.593, 21.862], [6.866, 10.486, 18.2], [5.761, 3.595, 22.042], [3.271, 1.846, 23.82], [8.489, 7.104, 21.852], [9.653, 3.683, 18.342], [0.516, 7.098, 22.052], [3.113, 3.642, 19.714], [1.586, 3.643, 18.231], [9.508, 7.022, 18.118], [3.272, 8.837, 23.808], [7.23, 7.095, 23.434], [9.653, 8.961, 19.975], [9.896, 5.35, 22.339], [4.294, 3.218, 18.102], [3.374, 5.378, 16.381], [7.225, 3.599, 23.434], [3.237, 7.075, 21.86], [8.14, 7.043, 19.736], [2.903, 10.624, 19.78], [9.897, 8.845, 22.351], [3.231, 10.598, 21.863], [3.232, 3.586, 21.854], [3.27, 5.333, 23.814], [9.897, 1.847, 22.346], [0.83, 1.848, 23.876], [0.827, 5.347, 23.872], [7.228, 10.597, 23.442], [5.567, 8.899, 18.616], [7.166, 5.318, 19.582], [0.509, 3.597, 22.056], [1.981, 10.593, 23.452], [6.081, 8.843, 23.866], [0.51, 10.594, 22.068], [8.124, 3.542, 19.663], [0.54, 8.733, 18.508], [6.076, 5.346, 23.863], [8.733, 1.654, 14.979], [8.517, 5.354, 23.805], [0.429, 5.321, 18.665], [5.599, 1.755, 18.53], [4.352, 1.816, 20.231], [7.021, 1.768, 20.122], [1.98, 7.089, 23.445], [8.464, 7.858, 16.48], [1.938, 8.766, 19.944], [4.64, 1.847, 22.344], [4.412, 8.762, 20.242], [6.078, 1.852, 23.867], [7.072, 8.822, 20.085], [7.043, 7.613, 17.86], [4.648, 8.841, 22.341], [0.363, 1.967, 18.649], [5.756, 10.596, 22.058], [9.625, 1.793, 20.221], [1.981, 3.593, 23.443], [5.762, 7.091, 22.043], [7.763, 9.622, 15.775], [2.877, 2.081, 12.942], [9.797, 1.352, 13.374], [0.387, 5.44, 13.701], [3.41, 7.159, 15.991], [7.763, 0.888, 16.468], [4.292, 10.554, 18.292], [1.836, 5.359, 20.05], [5.355, 9.76, 14.114], [3.767, 2.595, 11.39], [9.188, 0.77, 17.912], [5.143, 4.712, 14.285], [1.585, 6.998, 18.091], [2.631, 3.901, 13.814], [6.011, 1.365, 16.288], [10.293, 8.864, 16.49], [6.749, 7.784, 11.57], [2.802, 2.233, 16.331], [2.852, 0.211, 12.328], [5.961, 5.087, 17.339], [1.318, 10.616, 18.3]]}, "run_times": ["melt and quench of 2 cells with the learned potential PET-MAD, 64 runs (164 atoms): 2,117 to 5,622 s each on 4 vCPUs (AMD EPYC, Intel Xeon).", "r²SCAN relaxation, 128 runs (164 atoms): 115 to 777 s each on 16 vCPUs (AMD EPYC, Intel Xeon).", "HSE06 single point, 4 runs (164 atoms): 643 to 810 s each on 16 vCPUs (AMD EPYC)."]}